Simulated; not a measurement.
{"formula": "NiPdO3", "space_group": "R-3", "property": "lattice thermal conductivity", "of": {"temperature_K": 600}, "method": {"name": "the phonons' Boltzmann equation with three-phonon, four-phonon and isotope scattering but none by spins, and wave-like tunnelling between branches, on forces from r²SCAN+U", "program": "The DFT code, phono3py 4.13 and FourPhonon 1.3, with our own scripts for the force constants", "known_error": "In our test of r²SCAN near 300 K on 44 crystals that are bonded in three dimensions, it lay typically 13% above single crystals' measured values and 50% above polycrystals', and one in ten was off by a factor of 2. None of those was a metal or a magnet, or held hydrogen."}, "notes": ["Ni and Pd are ordered here on sites with like surroundings, over which a real sample may mix them at random. The conductivity is the ordered model's. Scattering by disorder is left out, so the disordered alloy's may be several times lower, above all where it mixes unlike masses.", "The conductivity is a mean over directions, for the perfect lattice as it is at 0 K, whether or not that survives to this temperature.", "The force constants were fitted to the forces in 142 randomly displaced supercells, with Born charges found by perturbation theory with PBEsol+U, on the crystal as relaxed in that, with a U of 6.2 eV on Ni.", "The forces are those of the antiferromagnetic state that was calculated, at 0 K. Heat that the spins carry is left out, and so is their scattering of phonons. That scattering would lower the lattice's part, above all where the spins are disordered. In our test at 300 K, MnF₂, MnO and MnTe, and NiO and Fe₂O₃ with a U, came out at 0.7 to 1.4 times their measured conductivities, but Cr₂O₃ at 3.4 times.", "The strongest bonds set the cubic forces' share, which says little of a loosely held atom.", "The carriers' medians are weighted by the heat that each mode carries, and that of the free path needn't be the product of the other two. These medians follow whichever modes still carry the heat, so more scattering can raise them.", "Branches are counted from the lowest at each wavevector.", "The phonons' mesh has 1,089 wavevectors, and a listed mode's share of the heat is that of all its equivalent wavevectors together. The modes nearest Γ also stand for the longer waves that the mesh misses, so their shares, and those of the lowest frequencies, depend on the mesh.", "Tunnelling between branches is in the conductivity, and is left out of the shares of the heat and of the medians.", "The heat capacity and the diffusivity too are the vibrations' alone.", "Wavevectors q are in the reciprocal axes of the conventional cell.", "The remaining notes are on the crystal's structure and ground state.", "In our tests on oxides of divalent Mn or Ni, the gap in r²SCAN with a U was mostly too narrow, by up to 1.8 eV.", "r²SCAN+U can choose the wrong magnetic order, or give one to a crystal that really has none."], "structure": {"cell": {"a": 5.096, "c": 13.755}, "sites": [["Ni", "6c", 0, 0, 0.1434], ["Pd", "6c", 0, 0, 0.3429], ["O", "18f", 0.0071, 0.3076, 0.2507]], "relaxed_in": "r²SCAN+U (U = 2.4 eV on Ni)", "starting_structure": "a guess, made by putting other elements into another crystal's structure, and relaxing or resizing it with learned potentials"}, "values": {"conductivity_W_per_m_K": 11, "conductivity_by_axis_W_per_m_K": {"a": 12, "b": 12, "c": 9.1}, "isotopically_pure_conductivity_W_per_m_K": 11, "conductivity_in_100_nm_grains_W_per_m_K": 7.3, "conductivity_by_axis_within_one_100_nm_grain_W_per_m_K": {"a": 8.0, "b": 8.0, "c": 5.9}, "frequency_below_which_heat_is_carried_in_100_nm_grains_cm-1": {"50%": 107, "90%": 212}, "percent_of_heat_by_the_lowest_three_branches_in_100_nm_grains": 82, "lattice_thermal_diffusivity_mm2_per_s": 3.0, "isochoric_heat_capacity_MJ_per_m3_K": 3.7, "heat_carriers": {"median_free_path_nm": 41, "median_speed_km_per_s": 3.4, "median_lifetime_ps": 9.9, "percent_of_heat_capacity_that_carries_half_the_heat": 0.98}, "frequency_below_which_heat_is_carried_cm-1": {"50%": 92, "90%": 180}, "percent_of_heat_by_frequency_cm-1": {"0 to 50": 26, "50 to 75": 13, "75 to 100": 22, "100 to 125": 15, "125 to 150": 10, "150 to 175": 4, "175 to 200": 2, "200 to 225": 3, "225 to 250": 2, "over 250": 3}, "percent_of_heat_by_branch": {"1": 29, "2": 28, "3": 31, "4": 2, "5": 1, "6": 2, "7 to 30": 7}, "modes_that_carry_the_most_heat": [{"branch": 3, "at": "q = (1/11, 0, 0)", "equivalent_wavevectors": 6, "frequency_cm-1": 47, "speed_km_per_s": 6.8, "lifetime_ps": 47, "percent_of_heat": 7.3}, {"branch": 2, "at": "q = (1/11, 0, 0)", "equivalent_wavevectors": 6, "frequency_cm-1": 28, "speed_km_per_s": 4.0, "lifetime_ps": 49, "percent_of_heat": 2.6}, {"branch": 3, "at": "q = (1/11, 1/11, 0)", "equivalent_wavevectors": 6, "frequency_cm-1": 81, "speed_km_per_s": 6.7, "lifetime_ps": 21, "percent_of_heat": 2.6}, {"branch": 3, "at": "q = (0, 0, 1/3)", "equivalent_wavevectors": 2, "frequency_cm-1": 50, "speed_km_per_s": 6.0, "lifetime_ps": 46, "percent_of_heat": 2.5}, {"branch": 1, "at": "q = (0, 1/11, 1/3)", "equivalent_wavevectors": 6, "frequency_cm-1": 34, "speed_km_per_s": 3.2, "lifetime_ps": 66, "percent_of_heat": 2.3}, {"branch": 3, "at": "q = (2/11, 0, 0)", "equivalent_wavevectors": 6, "frequency_cm-1": 93, "speed_km_per_s": 6.5, "lifetime_ps": 20, "percent_of_heat": 2.1}, {"branch": 1, "at": "q = (1/11, 0, 1/3)", "equivalent_wavevectors": 6, "frequency_cm-1": 34, "speed_km_per_s": 3.3, "lifetime_ps": 58, "percent_of_heat": 2.1}, {"branch": 2, "at": "q = (0, 1/11, 1/3)", "equivalent_wavevectors": 6, "frequency_cm-1": 39, "speed_km_per_s": 3.9, "lifetime_ps": 32, "percent_of_heat": 1.7}], "heat_capacity_weighted_anharmonic_linewidth_percent_of_frequency": 1.8, "cubic_forces_at_classical_thermal_displacements_percent_of_harmonic": 18, "four_phonon_percent_of_heat_carrying_phonons_scattering": 7, "tunnelling_percent_of_conductivity": 3}, "ground_state": {"method": "r²SCAN+U", "program": "dft", "energy_above_hull_meV_per_atom": 0, "magnetic_order": "antiferromagnetic"}, "notes_on_the_results": {"notes": ["The conductivity would be 7% higher without four-phonon scattering, and unchanged in the relaxation-time approximation.", "Our own correction for the longest sound waves, which phono3py's mesh samples poorly, gives 11% of the conductivity.", "The grains' walls are taken to scatter every phonon. The conductivity in grains includes 0.31 W/(m K) of tunnelling, which was calculated again with the walls' scattering added to the modes' widths. The values by axis within one grain include tunnelling.", "By the fitted force constants, the lowest optical mode at Γ is 188 cm⁻¹, moving the atoms mostly along c, with 76% of its kinetic energy on Ni and 21% on Pd; and the lowest mode of the waves that double the cell, at q = (0, 0, 3/2), is 106 cm⁻¹, moving the atoms mostly perpendicular to c, with 72% of its kinetic energy on Pd and 21% on O. A mode can be low because its atoms are heavy, so these shares needn't show which atom is held most loosely.", "A separate calculation of its harmonic spectrum, by frozen waves, found no imaginary mode at its own wavevectors."]}, "run_times": {"this_property": ["Drawing of randomly displaced supercells: 2 s on 4 vCPUs (AMD EPYC).", "r²SCAN+U single point, 146 runs (spin-polarised): from 9 s (30 atoms, 24 k-points) to 75 s (50 atoms, 50 k-points) on 16 vCPUs (AMD EPYC), summing to 50 min.", "PBEsol+U single point, 2 runs (10 atoms, spin-polarised): 9 s (98 k-points) and 28 s (432 k-points) on 4 vCPUs (AMD EPYC).", "PBEsol+U relaxation (10 atoms, 98 k-points, spin-polarised, 5 steps): 14 s on 4 vCPUs (AMD EPYC).", "PBEsol+U single point with band energies (10 atoms, 432 k-points, bands at 92 k-points, spin-polarised): 12 s on 16 vCPUs (AMD EPYC).", "PBEsol+U single point with band energies, 2 runs (10 atoms, 432 k-points, spin-polarised): 28 s (bands at 30 k-points) and 33 s (bands at 68 k-points) on 4 vCPUs (AMD EPYC).", "PBEsol+U DFPT permittivity and Born charges with their ground state (10 atoms, 162 k-points, further k-points of its own for the field's response, spin-polarised): 24 s on 16 vCPUs (AMD EPYC).", "phono3py and FourPhonon, phonon Boltzmann transport with three-phonon scattering and randomly sampled four-phonon processes, after a fit of force constants to given forces (10 atoms, 1,089 three-phonon q-points): 4.0 min on 16 vCPUs (AMD EPYC).", "Together these used 15 vCPU-hours."]}}